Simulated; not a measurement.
{"formula": "ScMnPd2", "space_group": "P4/mmm", "property": "altermagnetism and spin splitting", "method": {"name": "r²SCAN", "program": "dft", "known_error": "Its classing of a given order agreed with a second analysis for all 137 antiferromagnets in our tests, so it is as sure as the calculated order and structure."}, "notes": ["The remaining notes are on the crystal's structure and ground state.", "r²SCAN can give a metal moments that are too large, or that the real one lacks, and can choose the wrong order."], "values": {"is_altermagnet": false, "largest_spin_moment_within_a_sphere_μB": 4.07}, "structure": {"cell": {"a": 4.27, "c": 3.535}, "sites": [["Sc", "1a", 0, 0, 0], ["Mn", "1c", 0.5, 0.5, 0], ["Pd", "2e", 0, 0.5, 0.5]], "relaxed_in": "r²SCAN", "starting_structure": "a calculated one from the Alexandria database"}, "ground_state": {"method": "r²SCAN", "program": "dft", "energy_above_hull_meV_per_atom": 14, "magnetic_order": "antiferromagnetic"}, "notes_on_the_results": {"notes": ["In the calculated order, spins are parallel out to 3.53 Å, and opposed in all of the Mn–Mn pairs at 4.27 Å and in all at 5.54 Å. The real crystal's pattern can be another.", "It isn't an altermagnet, since a translation takes one spin's atoms to the other's, which makes the two spins' bands the same at every k-point. None of the orders that were searched is one."]}}